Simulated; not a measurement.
{"formula": "FeRh9Ir2", "space_group": "P4/mmm", "property": "magnetic ground state among collinear orders", "method": {"name": "r²SCAN", "program": "dft", "known_error": "On metals of V to Ni other than oxides and halides in our tests, it told rightly whether a magnet has a net moment or is an antiferromagnet in 82 of 96, made strong magnets' net moments 14% too large on average, and gave moments to 13 of 22 that have no magnetic order. Its competing phases and elements may have used any of our builds. Put on one zero, their energies agreed within 0.13 meV per atom in nine of ten, but about one magnetic run in fifty ended in another state."}, "notes": ["The moments are spins alone, and a site's is that within a sphere whose radius is about 0.4 of its atom's shortest bond.", "A label such as Rh2 counts that element's sites, in the structure's order.", "The values with spin–orbit coupling rest on a further run, with no atom moved and the spins started along c. All the others leave it out.", "r²SCAN puts the magnetic metals Cr, Fe and Co too low in energy beside many of their compounds, so one that has been made can seem unstable, most of all where that element is among its competing phases.", "Plain r²SCAN's moments in the antiferromagnetic metals that we tested were about right where the measured ones are large, but 1 to 2 μB too high where those are about 2 μB or less. Plain r²SCAN also gives moments, small or large, to many metals that have no magnetic order."], "caution": "Some of these results are doubtful; see the notes after them.", "structure": {"cell": {"a": 3.798, "c": 11.402}, "sites": [["Fe", "1a", 0, 0, 0], ["Rh", "1c", 0.5, 0.5, 0], ["Rh", "2e", 0, 0.5, 0.5], ["Rh", "2h", 0.5, 0.5, 0.3334], ["Rh", "4i", 0, 0.5, 0.1655], ["Ir", "2g", 0, 0, 0.332]], "relaxed_in": "r²SCAN", "starting_structure": "a calculated one from the Alexandria database"}, "values": {"magnetic_order": "antiferromagnetic", "kind_of_order_is_decided_in_this_method": true, "net_moment_μB_per_formula_unit": 0.0, "site_moments_μB": {"Fe": [3.37, -3.37], "Rh2": [0.11, -0.11, 0.0], "Rh4": [0.06, -0.06, 0.0]}, "with_spin_orbit": {"sizes_of_spin_moments_μB": {"Fe": 3.36}}, "without_it_on_the_same_k_points": {"sizes_of_spin_moments_μB": {"Fe": 3.36}}, "list_of_orders": [{"order": "the ground state's order (spins opposed in half of the Fe–Fe pairs at 3.80 Å and none at 11.40 Å)", "energy_meV_per_magnetic_atom": -17.1}, {"order": "spins opposed in half of the Fe–Fe pairs at 3.80 Å and all at 11.40 Å", "energy_meV_per_magnetic_atom": -4.3}, {"order": "parallel spins", "energy_meV_per_magnetic_atom": 0}, {"order": "spins opposed in none of the Fe–Fe pairs at 3.80 Å and all at 11.40 Å", "energy_meV_per_magnetic_atom": 3.0}, {"order": "spins opposed in all of the Fe–Fe pairs at 3.80 Å and all at 11.40 Å", "energy_meV_per_magnetic_atom": 86}]}, "ground_state": {"method": "r²SCAN", "program": "dft", "energy_above_hull_meV_per_atom": 24}, "notes_on_the_results": {"notes": ["By their coarse meshes of k-points, the list's energies can be several meV off.", "Spins are opposed in half of the Fe–Fe pairs at 3.80 Å and in all at 5.37 Å. The spins form alternating (100) layers, 3.8 Å apart.", "This is the lowest state found from eight collinear starts. The list's distances and energies, per Fe, are from rougher runs with fewer k-points, on the structure relaxed from parallel spins. With the two compared states relaxed and with the full k-points, this state lies 16.1 meV per Fe below parallel spins. The list leaves out further states, from +89 up."]}}